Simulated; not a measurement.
{"series": "Knocking atoms off bare monoclinic HfO₂(-111), then modified (O replaced by 2 F: 14 in the cell, or 10.7 per nm²), along the normal", "what_changes": "the kicked atoms", "about": "These values are gathered from the members' own records, and the series may have further members that aren't given here. A pair of members is compared in the methods that have both. The methods disagree on it if two put it in opposite orders, each by more than any stated margin, and it's otherwise too close to tell if one is within that margin. Signs are counted likewise. A percentage is null where the mean size is within the margin. Agreement between methods doesn't show that they're right.", "quantities": [{"quantity": "the least kick that takes it off, in eV", "methods_and_checks": ["Molecular dynamics in r²SCAN in VASP, on few k-points, with each threshold found to within 3%. Where surfaces are compared, each has one site, chosen for its few bonds to the host, and beside a foreign atom if any is. It needn't be the easiest site. A group's atoms all get the same velocity, and the threshold for a recoil of just one of them could be quite different. A sample was searched again in other functionals. Three thresholds in r²SCAN were checked against electron-beam damage. A threshold's largest part is the energy to free an atom, which was checked by 24 elements' cohesive energies, without zero-point or spin–orbit terms. In r²SCAN those are a mean of 0.36 eV (6%) off, and the differences between elements 0.51 eV (25%), of which 94% have the right sign. The three thresholds meet the marks that were set beforehand, and those differences miss theirs, of 20%. Neither check has a surface of this sort, so it's unchecked."], "members": [{"member": "HfF from atom 76, with 8 bonds to F, Hf and O", "note": "HfF₄ leaves. Its own record lists doubts.", "r²SCAN": 18.3}, {"member": "HfF from atom 81, with 6 bonds to F", "note": "HfF₄ leaves. Its own record lists doubts.", "r²SCAN": 8.43}, {"member": "HfF₂ from atom 85, with 4 bonds to F", "note": "HfF₄ leaves. Its own record lists doubts.", "r²SCAN": 10.6}, {"member": "HfF₅ from atom 81, with 5 bonds to F and Hf", "note": "HfF₄ leaves. Its own record lists doubts.", "r²SCAN": 8.52}]}, {"quantity": "the frozen removal energy, in eV", "methods_and_checks": ["In VASP, on few k-points. The energy to take the kicked atoms far away with every atom frozen, theirs and the slab's, as single points on the r²SCAN structure. The slab and the free atoms are each neutral, and each the lowest that a few starting spins led to. The other methods start from r²SCAN's electronic states, and only rVV10 has long-range dispersion. Nothing relaxes, so it's more than a desorption energy. It can't be measured."], "members": [{"member": "HfF from atom 76, with 8 bonds to F, Hf and O", "note": "Its own record lists doubts.", "r²SCAN": 23.1, "r²SCAN+rVV10": 23.55, "PBEsol": 22.31, "RPBE": 19.66, "HSE06": 23.52}, {"member": "HfF from atom 81, with 6 bonds to F", "note": "Its own record lists doubts.", "r²SCAN": 22.86, "r²SCAN+rVV10": 23.14, "PBEsol": 22.22, "RPBE": 20.18, "HSE06": 23.16}, {"member": "HfF₂ from atom 85, with 4 bonds to F", "note": "Its own record lists doubts.", "r²SCAN": 15.72, "r²SCAN+rVV10": 16.02, "PBEsol": 14.88, "RPBE": 13.45, "HSE06": 16.3}, {"member": "HfF₅ from atom 81, with 5 bonds to F and Hf", "note": "Its own record lists doubts.", "r²SCAN": 13.9, "r²SCAN+rVV10": 14.41, "PBEsol": 12.89, "RPBE": 10.86, "HSE06": 13.95}], "agreement": {"margin": 0.1, "all methods": {"on_each_member's_sign": {"agree": 4, "disagree": 0}, "on_each_pair's_order": {"agree": 5, "disagree": 1}}, "r²SCAN+rVV10 against r²SCAN": {"on_each_member's_sign": {"agree": 4, "disagree": 0}, "on_each_pair's_order": {"agree": 6, "disagree": 0}, "mean_difference": 0.385, "mean_absolute_difference_as_percent_of_the_mean_size": 2.0, "mean_absolute_difference_in_changes_between_members_as_percent_of_their_mean_size": 2.4}, "PBEsol against r²SCAN": {"on_each_member's_sign": {"agree": 4, "disagree": 0}, "on_each_pair's_order": {"agree": 5, "disagree": 0, "too_close_to_tell": 1}, "mean_difference": -0.82, "mean_absolute_difference_as_percent_of_the_mean_size": 4.3, "mean_absolute_difference_in_changes_between_members_as_percent_of_their_mean_size": 3.3}, "RPBE against r²SCAN": {"on_each_member's_sign": {"agree": 4, "disagree": 0}, "on_each_pair's_order": {"agree": 5, "disagree": 1}, "mean_difference": -2.86, "mean_absolute_difference_as_percent_of_the_mean_size": 15.1, "mean_absolute_difference_in_changes_between_members_as_percent_of_their_mean_size": 11.1}, "HSE06 against r²SCAN": {"on_each_member's_sign": {"agree": 4, "disagree": 0}, "on_each_pair's_order": {"agree": 6, "disagree": 0}, "mean_difference": 0.337, "mean_absolute_difference_as_percent_of_the_mean_size": 1.8, "mean_absolute_difference_in_changes_between_members_as_percent_of_their_mean_size": 4.9}}}]}